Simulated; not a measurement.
{"formula": "TaSe4Cl6", "space_group": "P-1", "property": "magnetic ground state among collinear orders", "method": {"name": "r²SCAN+rVV10", "program": "dft", "known_error": "On insulators without a U in our tests, it told rightly whether a magnet has a net moment or is an antiferromagnet in 124 of 135, missed measured ordered moments by 0.4 μB on average, and gave an order to 9 of 22 that really have none. Its competing phases and elements may have used any of our builds. Put on one zero, their energies agreed within 0.13 meV per atom in nine of ten, but about one magnetic run in fifty ended in another state."}, "notes": ["The moments are spins alone, and a site's is that within a sphere whose radius is about 0.4 of its atom's shortest bond.", "A label such as Se1 counts that element's sites, in the structure's order.", "The values leave out spin–orbit coupling."], "caution": "Some of these results are doubtful; see the notes after them.", "values": {"magnetic_order": "antiferromagnetic", "kind_of_order_is_decided_in_this_method": true, "net_moment_μB_per_formula_unit": 0.0, "site_moments_μB": {"Se1": [0.13, -0.13], "Se2": [0.13, -0.13]}, "list_of_orders": [{"order": "the ground state's order (spins opposed in all of the Se2–Se2 pairs at 4.16 Å, all at 4.60 Å and none of the Se1–Se1 pairs at 5.17 Å)", "energy_meV_per_magnetic_atom": -2.1}, {"order": "spins opposed in all of the Se2–Se2 pairs at 4.16 Å, all at 4.60 Å and all of the Se1–Se1 pairs at 5.17 Å", "energy_meV_per_magnetic_atom": -2.0}, {"order": "spins opposed in all of the Se2–Se2 pairs at 4.16 Å, none at 4.60 Å and all of the Se1–Se1 pairs at 5.17 Å", "energy_meV_per_magnetic_atom": -1.9}, {"order": "parallel spins", "energy_meV_per_magnetic_atom": 0}]}, "structure": {"cell": {"a": 7.226, "b": 7.236, "c": 8.797, "alpha": 57.52, "beta": 65.13, "gamma": 52.44}, "sites": [["Ta", "1a", 0, 0, 0], ["Se", "2i", 0.3654, 0.397, 0.7048], ["Se", "2i", 0.3529, 0.7851, 0.5066], ["Cl", "2i", 0.0164, 0.214, 0.1203], ["Cl", "2i", 0.112, 0.6394, 0.2674], ["Cl", "2i", 0.4024, 0.8663, 0.8736]], "relaxed_in": "r²SCAN+rVV10", "starting_structure": "a calculated one from the Open Quantum Materials Database"}, "ground_state": {"method": "r²SCAN+rVV10", "program": "dft", "energy_above_hull_meV_per_atom": 36}, "notes_on_the_results": {"notes": ["By their coarse meshes of k-points, the list's energies can be several meV off.", "The crystal's relaxation moved far from the starting structure.", "Spins are parallel out to 3.34 Å, and opposed in all of the Se2–Se2 pairs at 4.06 Å and in all at 4.66 Å. Each spin is spread over several atoms or lies between them. The spin density's absolute value adds up to 1.04 μB per formula unit, and the moments within atomic spheres, without their signs, to 0.53. The state that counts as parallel spins has a net moment of 1.00 μB per formula unit.", "This is the lowest state found from 17 collinear starts. The list's distances and energies, per Se, are from rougher runs with fewer k-points, on the structure relaxed from parallel spins. With the two compared states relaxed and with the full k-points, this state lies 2.5 meV per Se below parallel spins. The list leaves out the starts that lost their opposed spins, or that were compared only on other k-points, and some higher states.", "In r²SCAN+rVV10, a gap as narrow as this crystal's is often half the real one, or less.", "Another opposed order of its spins, which wasn't relaxed, may lie as low, and would have somewhat different moments and bands."]}}